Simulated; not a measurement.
{"series": "Core levels after a step on hydroxylated monoclinic ZrO₂(-111), with 4.5 bridging OH per nm²: SiH₂L₂ binds at O–H and loses L as HL", "what_changes": "the ligand L", "about": "These values are gathered from the members' own records, and the series may have further members that aren't given here. A pair of members is compared in the methods that have both. The methods disagree on it if two put it in opposite orders, each by more than any stated margin, and it's otherwise too close to tell if one is within that margin. Signs are counted likewise. A percentage is null where the mean size is within the margin. Agreement between methods doesn't show that they're right.", "quantities": [{"quantity": "Si 2p3/2 binding energy from the clean face's vacuum level, in eV", "methods_and_checks": ["Plane-wave PAW DFT in VASP 6.6.1, as the difference of total energies with and without a core hole, corrected on a surface for the hole's periodic images. Each functional takes the same structure, which r²SCAN+rVV10 in our DFT code relaxed, mostly from a learned potential's proposal. Each element's binding energies are tied to one measured line, so the functionals' agreement on their size shows little, and it's their changes between members that test them. The runs have a frozen core, and on our test molecules r²SCAN's 2p shifts of Al, Si, P and S were on average 6 to 7% larger than all-electron PySCF's, by up to 0.6 eV, and some metals' were off by as large a share or more. A small shift whose initial- and final-state parts nearly cancel can be off by a larger one. A member with unlike atoms of an element gives the sort that its note names. Unless the quantity names an element, that atom can be of another element from one member to the next, as the one that binds comes first. Outside metals each face has its own zero, its vacuum level, so a change of binding energy between faces includes that of their potentials, and spectra wouldn't show it as it stands. Members can differ in their site and coverage, and their own records have the known errors."], "members": [{"member": "Cl", "note": "2p3/2 of Si in ClH2Si, bonded to 2 H and Cl, and to 2 O of the surface; its sort is unchecked against measurements", "r²SCAN": 106.15, "HSE06": 106.25, "PBEsol": 106.03}, {"member": "NEt₂", "note": "2p3/2 of Si in C4H12NSi, bonded to 2 H and N, and to O of the surface; its sort is unchecked against measurements", "r²SCAN": 106.11, "HSE06": 106.17, "PBEsol": 106.01}], "agreement": {"margin": 0.1, "all methods": {"on_each_member's_sign": {"agree": 2, "disagree": 0}, "on_each_pair's_order": {"agree": 0, "disagree": 0, "too_close_to_tell": 1}}, "HSE06 against r²SCAN": {"on_each_member's_sign": {"agree": 2, "disagree": 0}, "on_each_pair's_order": {"agree": 0, "disagree": 0, "too_close_to_tell": 1}, "mean_difference": 0.08, "mean_absolute_difference_as_percent_of_the_mean_size": 0.1, "mean_absolute_difference_in_changes_between_members_as_percent_of_their_mean_size": null}, "PBEsol against r²SCAN": {"on_each_member's_sign": {"agree": 2, "disagree": 0}, "on_each_pair's_order": {"agree": 0, "disagree": 0, "too_close_to_tell": 1}, "mean_difference": -0.11, "mean_absolute_difference_as_percent_of_the_mean_size": 0.1, "mean_absolute_difference_in_changes_between_members_as_percent_of_their_mean_size": null}}}, {"quantity": "shift from the substrate's own line, of a surface atom that the species has changed, in eV", "methods_and_checks": ["Plane-wave PAW DFT in VASP 6.6.1, as the difference of total energies with and without a core hole, corrected on a surface for the hole's periodic images. Each functional takes the same structure, which r²SCAN+rVV10 in our DFT code relaxed, mostly from a learned potential's proposal. Each element's binding energies are tied to one measured line, so the functionals' agreement on their size shows little, and it's their changes between members that test them. The runs have a frozen core, and on our test molecules r²SCAN's 2p shifts of Al, Si, P and S were on average 6 to 7% larger than all-electron PySCF's, by up to 0.6 eV, and some metals' were off by as large a share or more. A small shift whose initial- and final-state parts nearly cancel can be off by a larger one. A member with unlike atoms of an element gives the sort that its note names. Unless the quantity names an element, that atom can be of another element from one member to the next, as the one that binds comes first. Outside metals each face has its own zero, its vacuum level, so a change of binding energy between faces includes that of their potentials, and spectra wouldn't show it as it stands. Members can differ in their site and coverage, and their own records have the known errors."], "members": [{"member": "Cl", "note": "3d5/2 of surface Zr bonded to 6 O, and to Cl of the species; its sort is unchecked against measurements", "r²SCAN": 0.01, "HSE06": 0.0, "PBEsol": 0.01}, {"member": "NEt₂", "note": "3d5/2 of surface Zr bonded to 7 O, and to N of the species; its sort is unchecked against measurements", "r²SCAN": 0.39, "HSE06": 0.44, "PBEsol": 0.35}], "agreement": {"margin": 0.1, "all methods": {"on_each_member's_sign": {"agree": 1, "disagree": 0, "too_close_to_tell": 1}, "on_each_pair's_order": {"agree": 1, "disagree": 0}}, "HSE06 against r²SCAN": {"on_each_member's_sign": {"agree": 1, "disagree": 0, "too_close_to_tell": 1}, "on_each_pair's_order": {"agree": 1, "disagree": 0}, "mean_difference": 0.02, "mean_absolute_difference_as_percent_of_the_mean_size": 15.0, "mean_absolute_difference_in_changes_between_members_as_percent_of_their_mean_size": 15.8}, "PBEsol against r²SCAN": {"on_each_member's_sign": {"agree": 1, "disagree": 0, "too_close_to_tell": 1}, "on_each_pair's_order": {"agree": 1, "disagree": 0}, "mean_difference": -0.02, "mean_absolute_difference_as_percent_of_the_mean_size": 10.0, "mean_absolute_difference_in_changes_between_members_as_percent_of_their_mean_size": 10.5}}}]}